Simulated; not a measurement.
{"material": "amorphous Si₆₉Ti₁₃B₁₁Al₇ oxide", "family": "silicate glasses and oxynitrides", "design": {"base": "Si", "second": "Al", "second_percent": 7, "third": "Ti", "third_percent": 13, "fourth": "B", "fourth_percent": 11, "nitrogen": 0}, "nominal_atomic_percent": {"Al": 2.41, "B": 3.78, "O": 65.64, "Si": 23.71, "Ti": 4.47}, "method": "One cell of this glass, which learned potentials quenched from the melt and DFT then relaxed. One cell's values scatter about the glass's. Springs kept the hot anions from pairing. So fast a quench leaves more disorder than a real glass has, and the composition may really crystallise or unmix. VASP then calculated the cells in r²SCAN+rVV10 at one k-point, without spin. A cell counts as relaxed if no force is over 0.15 eV/Å. A learned potential proposes how the ions follow a strain or a field, and directions in which it slides are pinned. That can leave one cell's modulus a fifth too high. The moduli are Voigt's averages, an upper bound. Neighbours are counted within 1.32 times the cation's usual distance to its three nearest anions, and their means are over the cations. The mean bond length averages each kind of bond's median. The formation energy is from the elements' crystals and molecules, whose runs had their own cutoff and k-meshes, with no correction. The electrons' responses are plain r²SCAN's. The spectrum is of independent electrons on a finer mesh, with the empty bands raised by HSE06's shift. Tauc's line is fitted where α is 30,000 to 100,000 per cm, and no gap is given where it ends well below the cells' lowest transitions. The index is at 633 nm, from ε∞ in a finite field, with that spectrum's dispersion.", "check_against_measurements": {"summary": "Against measurements on dense films and bulk glasses of oxides and oxynitrides, this method's mean error, and its root-mean-square error in a change, were: density 1% low and 5% (45 cases); Young's modulus 18% low and 21% (29 cases); index 1% high and 3% (34 cases); dielectric constant κ 3% low and 37% (76 cases); Tauc gap 13% low and 23% (31 cases, and 1 with no value). Over amorphous materials of all sorts, they were 1% high and 2% for 50 bond lengths, and 1% high and 13% for 53 coordination numbers. No formation energy or thermal conductivity was compared.", "properties": {"density": {"bar": "met", "least_change_taken_as_resolved": "12%"}, "Young's modulus": {"bar": "missed, with an error in a change of 21% (23% among films), against a bar of 11% and 64% for predicting no change", "least_change_taken_as_resolved": "26%"}, "refractive index": {"bar": "missed, with an error in a change of 4.1% among films, against a bar of 3.5% and 19% for predicting no change", "least_change_taken_as_resolved": "7%"}, "dielectric constant κ": {"bar": "missed, with an error in a change of 37% (45% among films), against a bar of 15% and 90% for predicting no change", "least_change_taken_as_resolved": "57%"}, "Tauc gap": {"bar": "missed, with an error in a change of 23%, against a bar of 9% and 39% for predicting no change", "least_change_taken_as_resolved": "26%"}, "mean bond length": {"bar": "missed, with an error in a change of 2.7% among films, against a bar of 2% and 22% for predicting no change", "least_change_taken_as_resolved": "4%"}, "mean coordination number": {"bar": "missed, with an error in a change of 13% (15% among films), against a bar of 10% and 69% for predicting no change", "least_change_taken_as_resolved": "17%"}}}, "atoms_in_the_cell": {"Al": 2, "B": 4, "O": 65, "Si": 23, "Ti": 5}, "density_g_per_cm3": 2.376, "youngs_modulus_gpa": 53.512, "mean_coordination": 3.941, "mean_bond_length_angstrom": 1.64, "formation_energy_ev_per_atom": -2.954, "bulk_modulus_gpa": 36.044, "shear_modulus_gpa": 21.361, "failures": [], "structure_from_the_learned_potential": {"cubic_cell_side_angstrom": 11.216, "positions_angstrom": {"Al": [[4.605, 0.868, 2.421], [5.938, 2.156, 8.46]], "B": [[3.816, 5.371, 11.004], [5.931, 1.367, 0.115], [4.773, 3.365, 3.781], [9.026, 2.607, 4.101]], "O": [[9.335, 9.555, 2.659], [1.447, 5.22, 2.856], [2.107, 9.436, 3.715], [1.628, 0.711, 4.295], [5.91, 4.015, 4.138], [4.864, 8.702, 4.29], [1.718, 2.811, 2.163], [10.263, 7.776, 8.874], [3.693, 10.615, 9.672], [8.748, 0.804, 9.54], [8.119, 7.639, 4.113], [3.186, 5.1, 7.079], [10.495, 10.68, 5.363], [5.131, 1.823, 1.102], [7.114, 9.905, 4.923], [7.873, 4.844, 1.334], [0.454, 10.763, 2.184], [0.57, 1.572, 6.472], [4.794, 11.026, 5.303], [2.662, 5.221, 0.665], [10.514, 6.331, 10.894], [3.243, 1.832, 6.146], [6.218, 6.629, 8.546], [8.292, 3.182, 5.086], [1.378, 9.08, 9.288], [10.647, 8.208, 4.485], [1.165, 7.258, 1.244], [0.31, 8.939, 6.922], [10.603, 8.94, 0.499], [5.596, 9.372, 8.132], [3.043, 0.181, 2.182], [3.405, 7.067, 2.595], [1.222, 0.447, 9.084], [6.491, 7.724, 6.275], [7.064, 0.605, 0.444], [4.02, 7.534, 7.442], [4.957, 5.85, 0.304], [8.743, 2.809, 2.799], [5.088, 0.751, 7.607], [0.955, 2.796, 10.691], [8.942, 8.752, 6.369], [9.222, 1.079, 6.971], [8.061, 7.018, 10.624], [5.713, 10.826, 2.853], [8.895, 5.581, 8.625], [7.62, 2.778, 8.224], [5.698, 1.618, 10.039], [3.529, 5.068, 9.724], [1.6, 3.315, 4.785], [4.62, 1.988, 3.938], [6.907, 4.81, 6.494], [2.347, 3.094, 8.428], [10.062, 1.807, 4.475], [9.633, 0.16, 0.711], [2.506, 7.049, 5.413], [6.846, 4.522, 10.08], [3.727, 4.12, 3.347], [9.923, 7.033, 2.201], [10.359, 2.718, 8.617], [1.454, 6.855, 7.905], [8.751, 2.597, 0.187], [5.032, 3.616, 8.183], [6.02, 2.296, 6.066], [3.006, 10.295, 7.452], [10.492, 4.102, 1.351]], "Si": [[10.414, 9.138, 5.796], [9.48, 8.086, 3.346], [2.14, 3.822, 3.371], [10.356, 0.982, 5.84], [10.319, 10.191, 1.523], [2.243, 6.277, 1.886], [1.804, 1.825, 5.418], [2.764, 6.645, 6.953], [8.982, 1.897, 8.361], [6.79, 3.616, 5.442], [8.521, 1.007, 11.14], [0.514, 8.122, 8.296], [9.392, 6.681, 9.721], [7.638, 8.47, 5.446], [8.93, 3.62, 1.419], [4.746, 1.301, 5.859], [1.816, 10.904, 3.042], [10.813, 7.382, 0.881], [5.661, 10.125, 4.257], [4.473, 10.539, 8.204], [2.222, 10.411, 8.922], [5.597, 7.805, 7.623], [3.552, 4.182, 8.359]], "Ti": [[0.969, 3.82, 0.872], [3.206, 8.099, 4.094], [6.861, 5.73, 0.087], [7.165, 5.042, 8.299], [0.874, 2.213, 8.947]]}}, "structure_relaxed_by_dft": {"cubic_cell_side_angstrom": 11.223, "positions_angstrom": {"Al": [[4.599, 0.863, 2.433], [5.935, 2.151, 8.466]], "B": [[3.796, 5.354, 11.003], [5.927, 1.397, 0.126], [4.752, 3.349, 3.789], [9.077, 2.67, 4.104]], "O": [[9.327, 9.551, 2.674], [1.448, 5.246, 2.911], [2.118, 9.438, 3.756], [1.624, 0.706, 4.31], [5.878, 4.01, 4.162], [4.888, 8.687, 4.286], [1.683, 2.819, 2.168], [10.262, 7.786, 8.841], [3.677, 10.621, 9.683], [8.77, 0.828, 9.573], [8.145, 7.631, 4.152], [3.205, 5.099, 7.072], [10.502, 10.696, 5.362], [5.099, 1.832, 1.109], [7.125, 9.9, 4.942], [7.928, 4.911, 1.276], [0.452, 10.737, 2.211], [0.568, 1.565, 6.5], [4.812, 11.011, 5.322], [2.642, 5.201, 0.678], [10.472, 6.364, 10.87], [3.242, 1.806, 6.159], [6.188, 6.609, 8.577], [8.266, 3.177, 5.067], [1.391, 9.052, 9.299], [10.674, 8.217, 4.486], [1.135, 7.231, 1.223], [0.342, 8.959, 6.92], [10.586, 8.949, 0.506], [5.595, 9.364, 8.174], [3.043, 0.163, 2.199], [3.388, 7.084, 2.566], [1.195, 0.418, 9.035], [6.523, 7.73, 6.323], [7.088, 0.687, 0.481], [4.019, 7.54, 7.432], [4.944, 5.824, 0.278], [8.897, 2.967, 2.803], [5.09, 0.737, 7.619], [0.98, 2.717, 10.663], [8.975, 8.767, 6.385], [9.221, 1.076, 6.987], [8.024, 7.046, 10.568], [5.726, 10.845, 2.87], [8.884, 5.591, 8.599], [7.614, 2.776, 8.229], [5.699, 1.603, 10.044], [3.467, 5.043, 9.731], [1.591, 3.306, 4.806], [4.617, 1.968, 3.949], [6.893, 4.806, 6.505], [2.333, 3.079, 8.388], [10.082, 1.839, 4.504], [9.643, 0.178, 0.748], [2.511, 7.033, 5.395], [6.864, 4.5, 10.082], [3.702, 4.088, 3.342], [9.919, 7.031, 2.206], [10.36, 2.74, 8.608], [1.453, 6.844, 7.891], [8.814, 2.635, 0.204], [5.021, 3.607, 8.207], [6.011, 2.296, 6.094], [3.013, 10.276, 7.454], [10.575, 4.212, 1.248]], "Si": [[10.445, 9.152, 5.799], [9.493, 8.08, 3.361], [2.107, 3.824, 3.385], [10.357, 0.986, 5.855], [10.315, 10.193, 1.542], [2.212, 6.273, 1.895], [1.801, 1.816, 5.437], [2.768, 6.642, 6.94], [8.984, 1.903, 8.373], [6.778, 3.609, 5.452], [8.554, 1.049, 11.175], [0.521, 8.118, 8.286], [9.37, 6.71, 9.689], [7.663, 8.473, 5.477], [9.017, 3.713, 1.385], [4.747, 1.283, 5.872], [1.815, 10.895, 3.065], [10.79, 7.383, 0.872], [5.673, 10.118, 4.265], [4.472, 10.535, 8.223], [2.215, 10.393, 8.92], [5.594, 7.8, 7.647], [3.536, 4.175, 8.357]], "Ti": [[1.025, 3.785, 0.802], [3.222, 8.089, 4.087], [6.85, 5.749, 0.048], [7.158, 5.039, 8.305], [0.863, 2.186, 8.899]]}}, "run_times": ["melt and quench on the learned potential PET-MAD-S 1.6 (with VASP's single points, to correct its pressure), 6 runs (99 to 102 atoms): 5,229 to 5,817 s each on 4 vCPUs (AMD EPYC, Intel Xeon).", "r²SCAN+rVV10 relaxation in VASP, 6 runs (99 to 102 atoms): 313 to 953 s each on 16 vCPUs (AMD EPYC, Intel Xeon).", "r²SCAN response to a field in VASP, 4 runs (99 to 102 atoms): 875 to 2,867 s each on 16 vCPUs (AMD EPYC, Intel Xeon).", "r²SCAN response to a field in VASP (again, by damped steps, as the Born charges had missed their sum rule), 4 runs (99 to 102 atoms): 1,701 to 2,914 s each on 16 vCPUs (AMD EPYC).", "r²SCAN+rVV10 force constants in VASP, 4 runs (99 to 102 atoms): 495 to 855 s each on 16 vCPUs (AMD EPYC, Intel Xeon).", "r²SCAN+rVV10 elastic constants in VASP, 6 runs (99 to 102 atoms): 718 to 1,594 s each on 16 vCPUs (AMD EPYC, Intel Xeon).", "HSE06 levels in VASP, 4 runs (99 to 102 atoms): 131 to 177 s each on 16 vCPUs (AMD EPYC, Intel Xeon).", "r²SCAN optical spectrum in VASP, 4 runs (99 to 102 atoms): 493 to 611 s each on 16 vCPUs (AMD EPYC, Intel Xeon)."]}